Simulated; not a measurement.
{"material": "TeO₂ on WS₂", "family": "stacked monolayers of unlike semiconductors", "design": {"first": "WS2", "second": "TeO2"}, "what": "The band offsets of one monolayer on another. The barrier for an electron is the second sheet's conduction edge less the first's, and for a hole the first's valence edge less the second's. Where a sheet's two faces are of different elements, the one named last faces the other sheet. A polar sheet's free structure may be given either way up. No sheet's stability was tested. Structures are Cartesian, in Å.", "method": "Each free sheet is relaxed in r²SCAN+rVV10 within its structure type, after a rough relaxation in PBEsol. Its band edges against the vacuum are HSE06's, with r²SCAN's shift by spin–orbit coupling. A slightly strained common cell, relaxed in r²SCAN+rVV10, adds the dipole that joining makes. It stands for a twisted or incommensurate stack, on which the spacing and binding depend. The sheets' mixing of states and screening of each other are left out, as are excitons, and an alloy is one ordered cell. All is in VASP, without spin polarisation.", "check_against_measurements": {"summary": "No barrier for electrons was scored against a measurement in this family. Five between dichalcogenides of Mo, W or Pt were missed by 0.07 eV on average (Baranowski 2017, Li 2021, Catanzaro 2023, Zhao 2024, Zhang 2025). The one that was found for another sheet, from MoS₂ into BN, is converted from two measurements for holes that disagree (Xing 2020, Huberich 2026), and the calculation is 1.3 eV under their mean. The barrier for holes failed its check, mostly through doubtful measurements that it missed by up to 2.8 eV, as from WSe₂ into SnS₂ (Zribi 2019). It was 0.4 to 0.5 eV too small into BN from three dichalcogenides (Ulstrup 2019, Sushko 2020, Magorrian 2022), and 0.4 too large from MoSe₂ into PbI₂ (Xiao 2020). From WS₂ into GaS it is 0.97 eV, against 0.58 for stoichiometric GaS and 0.92 for a sulphur-poor film (Lu 2021). The least change below is a guess from those misses. No binding energy was checked.", "properties": {"barrier for electrons": {"bar": "unchecked", "least_change_taken_as_resolved": "0.6 eV"}}, "failed": {"barrier for holes": "an error in a change of 1.12 eV, against a bar of 0.35 and 1.07 for predicting no change, mostly through three doubtful measurements among nine"}}, "first": {"name": "WS2", "formula": "WS2", "structure_type": "trigonal prisms, like MoS₂", "edges_against_the_facing_vacuum_eV": {"r2SCAN": {"valence": -5.894, "conduction": -3.929}, "HSE06": {"valence": -6.093, "conduction": -3.777}, "HSE06_with_spin_orbit_shift": {"valence": -5.878, "conduction": -3.834}}, "edges_in_this_cell's_zone": ["K", "K"], "gap_eV": 2.044, "least_direct_gap_eV": 2.044, "vacuum_rise_from_far_to_facing_side_eV": -0.0, "before_relaxing": {"symbols": ["S", "W", "S"], "cell": [[3.1702, 0.0, 0.0], [-1.5851, 2.745474, 0.0], [0.0, 0.0, 17.166287]], "positions": [[0.0, 1.830316, 7.0], [0.0, 0.0, 8.583144], [0.0, 1.830316, 10.166287]]}, "relaxed": {"symbols": ["S", "W", "S"], "cell": [[3.173337, 0.0, 0.0], [-1.586668, 2.74819, 0.0], [0.0, 0.0, 17.126216]], "positions": [[-0.0, 1.832127, 7.0], [-0.0, 0.0, 8.563108], [-0.0, 1.832127, 10.126216]]}}, "second": {"name": "TeO2", "formula": "TeO2", "structure_type": "as in tellurite", "edges_against_the_facing_vacuum_eV": {"r2SCAN": {"valence": -6.157, "conduction": -3.107}, "HSE06": {"valence": -6.6, "conduction": -2.851}, "HSE06_with_spin_orbit_shift": {"valence": -6.601, "conduction": -2.936}}, "edges_in_this_cell's_zone": ["Γ", "Γ"], "gap_eV": 3.665, "least_direct_gap_eV": 3.665, "vacuum_rise_from_far_to_facing_side_eV": -0.0, "before_relaxing": {"symbols": ["Te", "Te", "O", "O", "O", "O", "O", "O", "Te", "Te", "O", "O"], "cell": [[5.464, 0.0, 0.0], [0.0, 5.607, 0.0], [0.0, 0.0, 18.18818]], "positions": [[5.324668, 4.923507, 10.516627], [0.139332, 0.683493, 7.671553], [4.715432, 4.608954, 8.769145], [4.250992, 3.285702, 11.18818], [0.748568, 0.998046, 9.419035], [3.945008, 0.482202, 11.18818], [1.518992, 5.124798, 7.0], [1.213008, 2.321298, 7.0], [2.871332, 2.120007, 10.516627], [2.592668, 3.486993, 7.671553], [1.983432, 3.801546, 9.419035], [3.480568, 1.805454, 8.769145]]}, "relaxed": {"symbols": ["Te", "Te", "O", "O", "O", "O", "O", "O", "Te", "Te", "O", "O"], "cell": [[5.192909, 0.0, 0.0], [0.0, 5.571095, 0.0], [0.0, 0.0, 17.974703]], "positions": [[5.083525, 4.874988, 10.424034], [0.109384, 0.696107, 7.550669], [4.474066, 4.613458, 8.643875], [4.180796, 3.175455, 10.974703], [0.718843, 0.957636, 9.330829], [3.608567, 0.389907, 10.974703], [1.584341, 5.181187, 7.0], [1.012113, 2.39564, 7.0], [2.705839, 2.08944, 10.424034], [2.48707, 3.481654, 7.550669], [1.877612, 3.743184, 9.330829], [3.315297, 1.827911, 8.643875]]}}, "alignment": "type I, with both carriers lowest in WS₂", "barriers_from_first_into_second_eV": {"electron": 0.835, "hole": 0.786}, "stack": {"principal_strains": [[0.0244, -0.013], [0.0135, -0.0227]], "spacing_A": 3.122, "rigid_binding_meV_per_A2": 16.54, "rise_of_second_sheet_by_the_dipole_eV": -0.064, "before_relaxing": {"symbols": ["S", "W", "S", "S", "W", "S", "S", "W", "S", "S", "W", "S", "S", "W", "S", "S", "W", "S", "S", "W", "S", "S", "W", "S", "S", "W", "S", "S", "W", "S", "S", "W", "S", "S", "W", "S", "S", "W", "S", "Te", "Te", "O", "O", "O", "O", "O", "O", "Te", "Te", "O", "O", "Te", "Te", "O", "O", "O", "O", "O", "O", "Te", "Te", "O", "O", "Te", "Te", "O", "O", "O", "O", "O", "O", "Te", "Te", "O", "O", "Te", "Te", "O", "O", "O", "O", "O", "O", "Te", "Te", "O", "O"], "cell": [[11.614929, 0.0, 0.0], [5.489902, 9.868669, 0.0], [0.0, 0.0, 24.151919]], "positions": [[10.022324, 7.844326, 7.0], [8.641426, 9.10954, 8.563108], [10.022324, 7.844326, 10.126216], [13.173848, 7.085198, 7.0], [11.79295, 8.350412, 8.563108], [13.173848, 7.085198, 10.126216], [4.710443, 6.32607, 7.0], [14.944474, 7.591284, 8.563108], [4.710443, 6.32607, 10.126216], [7.861967, 5.566941, 7.0], [6.481069, 6.832155, 8.563108], [7.861967, 5.566941, 10.126216], [11.013491, 4.807813, 7.0], [9.632593, 6.073027, 8.563108], [11.013491, 4.807813, 10.126216], [2.550086, 4.048685, 7.0], [12.784118, 5.313899, 8.563108], [2.550086, 4.048685, 10.126216], [5.701611, 3.289556, 7.0], [4.320713, 4.55477, 8.563108], [5.701611, 3.289556, 10.126216], [8.853135, 2.530428, 7.0], [7.472237, 3.795642, 8.563108], [8.853135, 2.530428, 10.126216], [12.004659, 1.7713, 7.0], [10.623761, 3.036513, 8.563108], [12.004659, 1.7713, 10.126216], [3.541254, 1.012171, 7.0], [2.160356, 2.277385, 8.563108], [3.541254, 1.012171, 10.126216], [6.692778, 0.253043, 7.0], [5.311881, 1.518257, 8.563108], [6.692778, 0.253043, 10.126216], [15.334204, 9.362583, 7.0], [8.463405, 0.759128, 8.563108], [15.334204, 9.362583, 10.126216], [6.870799, 8.603455, 7.0], [0.0, 0.0, 8.563108], [6.870799, 8.603455, 10.126216], [3.491351, 5.66891, 13.727885], [9.798491, 7.006926, 16.60125], [4.140717, 5.610992, 15.508044], [5.099706, 6.745301, 13.177216], [9.149125, 7.064845, 14.82109], [6.960892, 8.940601, 13.177216], [6.328951, 3.735235, 17.151919], [8.190136, 5.930535, 17.151919], [6.894482, 7.006431, 13.727885], [6.39536, 5.669406, 16.60125], [6.787006, 5.148212, 14.82109], [6.502835, 7.527624, 15.508044], [0.7464, 0.734575, 13.727885], [7.05354, 2.072592, 16.60125], [1.395766, 0.676657, 15.508044], [2.354755, 1.810967, 13.177216], [6.404174, 2.130511, 14.82109], [4.215941, 4.006267, 13.177216], [9.073902, 8.66957, 17.151919], [5.445185, 0.9962, 17.151919], [4.149532, 2.072097, 13.727885], [3.650409, 0.735071, 16.60125], [4.042055, 0.213878, 14.82109], [3.757884, 2.593289, 15.508044], [7.92634, 3.201742, 13.727885], [14.23348, 4.539759, 16.60125], [8.575706, 3.143824, 15.508044], [9.534695, 4.278134, 13.177216], [13.584114, 4.597678, 14.82109], [11.395881, 6.473434, 13.177216], [10.76394, 1.268068, 17.151919], [12.625125, 3.463367, 17.151919], [11.329471, 4.539264, 13.727885], [10.830349, 3.202238, 16.60125], [11.221995, 2.681045, 14.82109], [10.937824, 5.060456, 15.508044], [10.671291, 8.136077, 13.727885], [16.978431, 9.474094, 16.60125], [11.320657, 8.078159, 15.508044], [12.279646, 9.212469, 13.177216], [16.329065, 9.532012, 14.82109], [8.65093, 1.5391, 13.177216], [13.508891, 6.202402, 17.151919], [15.370075, 8.397702, 17.151919], [14.074422, 9.473598, 13.727885], [13.575299, 8.136573, 16.60125], [13.966946, 7.61538, 14.82109], [13.682775, 9.994791, 15.508044]]}, "relaxed": {"symbols": ["S", "W", "S", "S", "W", "S", "S", "W", "S", "S", "W", "S", "S", "W", "S", "S", "W", "S", "S", "W", "S", "S", "W", "S", "S", "W", "S", "S", "W", "S", "S", "W", "S", "S", "W", "S", "S", "W", "S", "Te", "Te", "O", "O", "O", "O", "O", "O", "Te", "Te", "O", "O", "Te", "Te", "O", "O", "O", "O", "O", "O", "Te", "Te", "O", "O", "Te", "Te", "O", "O", "O", "O", "O", "O", "Te", "Te", "O", "O", "Te", "Te", "O", "O", "O", "O", "O", "O", "Te", "Te", "O", "O"], "cell": [[11.614929, 0.0, 0.0], [5.489902, 9.868669, 0.0], [0.0, 0.0, 24.198012]], "positions": [[10.024206, 7.847379, 7.010712], [8.641741, 9.101909, 8.559698], [10.01852, 7.851108, 10.121339], [13.171185, 7.092147, 7.008494], [11.798184, 8.34603, 8.56986], [13.176135, 7.089897, 10.127741], [4.703246, 6.328422, 7.001238], [14.944755, 7.5849, 8.561458], [4.70289, 6.325393, 10.109725], [7.861464, 5.570445, 7.006813], [6.479102, 6.821884, 8.557154], [7.857429, 5.56787, 10.123822], [11.012229, 4.816282, 7.007295], [9.633201, 6.066202, 8.567735], [11.013832, 4.810281, 10.116468], [2.546099, 4.05093, 7.00643], [12.787567, 5.308757, 8.564165], [2.546666, 4.055447, 10.126431], [5.700897, 3.292304, 7.004182], [4.319246, 4.545376, 8.561222], [5.701624, 3.29095, 10.120873], [8.853379, 2.533901, 7.001571], [7.474661, 3.788138, 8.560832], [8.853979, 2.539466, 10.11408], [12.007408, 1.77245, 7.00727], [10.626756, 3.029907, 8.559459], [12.004542, 1.77579, 10.120752], [3.540442, 1.016511, 7.005992], [2.163725, 2.271423, 8.567663], [3.543686, 1.012245, 10.119841], [6.694422, 0.253102, 7.004249], [5.315807, 1.509984, 8.559111], [6.692705, 0.265582, 10.120243], [15.334335, 9.367966, 7.00643], [8.465401, 0.755412, 8.561973], [15.334891, 9.367006, 10.121575], [6.868267, 8.604551, 7.0], [0.003526, -0.008537, 8.561792], [6.869313, 8.599536, 10.109909], [3.481571, 5.676287, 13.774344], [9.807098, 6.999607, 16.652764], [4.150406, 5.578087, 15.554157], [5.082324, 6.767512, 13.259585], [9.134394, 7.092283, 14.873773], [6.989865, 8.936181, 13.265781], [6.312959, 3.74497, 17.194957], [8.207114, 5.922036, 17.198012], [6.912564, 7.002817, 13.784071], [6.385174, 5.674422, 16.651284], [6.821839, 5.154636, 14.870728], [6.475816, 7.51895, 15.563948], [0.731682, 0.745999, 13.783928], [7.061959, 2.066642, 16.648852], [1.404933, 0.649473, 15.561917], [2.329543, 1.828783, 13.236042], [6.390999, 2.161855, 14.868766], [4.2393, 3.997898, 13.232112], [9.0582, 8.680909, 17.195619], [5.462641, 0.989435, 17.195798], [4.158822, 2.066218, 13.770643], [3.639948, 0.741222, 16.650392], [4.073999, 0.221892, 14.871271], [3.727448, 2.587819, 15.549843], [7.914929, 3.20425, 13.770488], [2.628469, 4.533412, 16.649185], [8.585545, 3.112476, 15.549564], [9.515456, 4.285882, 13.229392], [13.572469, 4.630097, 14.869512], [11.409962, 6.464035, 13.226543], [10.746994, 1.279892, 17.196982], [12.641912, 3.456378, 17.195795], [11.341615, 4.534421, 13.769673], [10.820452, 3.207497, 16.649521], [11.254251, 2.686411, 14.870007], [10.907333, 5.054069, 15.549183], [10.658703, 8.144018, 13.777589], [5.372328, 9.467862, 16.655623], [11.329614, 8.042218, 15.556771], [12.262528, 9.213289, 13.245302], [16.31526, 9.562033, 14.877038], [8.667652, 1.518958, 13.240068], [13.492979, 6.211649, 17.197254], [15.38696, 8.389663, 17.197824], [14.089377, 9.459315, 13.780821], [13.564227, 8.140324, 16.654386], [13.998766, 7.617109, 14.875211], [8.160523, 0.115, 15.557419]]}}, "run_times": ["r²SCAN+rVV10 relaxation of a free sheet in VASP, on 10×10 k-points (3 atoms): 177 s on 16 vCPUs (AMD EPYC).", "r²SCAN and HSE06 bands of a free sheet in VASP, on 18×18 k-points (3 atoms): 328 s on 16 vCPUs (AMD EPYC).", "r²SCAN bands of a free sheet with spin–orbit coupling in VASP, on 36×36 k-points (3 atoms): 400 s on 16 vCPUs (AMD EPYC).", "r²SCAN+rVV10 relaxation of a free sheet in VASP, on 6×6 k-points (12 atoms): 1,991 s on 16 vCPUs (AMD EPYC).", "r²SCAN and HSE06 bands of a free sheet in VASP, on 10×8 k-points (12 atoms): 600 s on 60 vCPUs (AMD EPYC).", "r²SCAN bands of a free sheet with spin–orbit coupling in VASP, on 10×8 k-points (12 atoms): 339 s on 60 vCPUs (AMD EPYC).", "r²SCAN+rVV10 search for the stack's spacing in VASP, on 2×2 k-points (87 atoms): 940 s on 60 vCPUs (AMD EPYC).", "r²SCAN+rVV10 relaxation of the stack in VASP, on 2×2 k-points (87 atoms): 1,933 s on 60 vCPUs (AMD EPYC).", "r²SCAN+rVV10 energy and dipole of the stack in VASP, on 2×2 k-points (87 atoms): 475 s on 60 vCPUs (AMD EPYC).", "r²SCAN+rVV10 energy and dipole of the stack's lower sheet in VASP, on 2×2 k-points (39 atoms): 302 s on 60 vCPUs (AMD EPYC).", "r²SCAN+rVV10 energy and dipole of the stack's upper sheet in VASP, on 2×2 k-points (48 atoms): 277 s on 60 vCPUs (AMD EPYC)."]}